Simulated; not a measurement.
{"formula": "Tl3Np2TiS6", "space_group": "C2/m", "property": "refractive index and optical absorption", "method": {"name": "r²SCAN by independent particles, moved to HSE06's gap, without excitons, local fields, phonons or spin–orbit coupling", "program": "dft", "known_error": "In our test on PbTe, whose gap spin–orbit coupling nearly closes, this method falsely made it a solar cell of 28% efficiency."}, "notes": ["Spin–orbit coupling, which is left out, splits a partly filled f shell, and may change the gap and this spectrum markedly.", "HSE06 can hold up moments and open a false gap in a compound that is really a metal, as many with one d electron or a mixed valence are.", "The onsets share the error of HSE06's gap. We have no test on such magnets, and in our tests on four magnetic dioxides of actinides HSE06 missed the measured gap by 0.3 eV on average.", "Coordinates of k are in the reciprocal axes of the conventional cell.", "The remaining notes are on the crystal's structure and ground state.", "A partly filled 5f shell has several states in r²SCAN, and a calculation can end in one that is up to 0.1 eV per atom above the lowest, with another gap and another ranking of the magnetic orders.", "The ground state's moments on neptunium are the spins alone, without the orbital moments that spin–orbit coupling brings. The real moments on neptunium, and their order, may be quite different, or they may vanish.", "r²SCAN puts the filled 5f levels of neptunium too high and the empty ones too low, so the real gap may be much wider than r²SCAN's.", "The ground state's two gaps alone don't show whether spin–orbit coupling has inverted the bands.", "With spin–orbit coupling a gap in r²SCAN is usually too narrow, unless the bands are inverted, so it needn't be nearer the real one than the gap without.", "r²SCAN can choose the wrong magnetic order, or give one to a crystal that really has none."], "caution": "Some of these results are doubtful; see the notes after them.", "structure": {"cell": {"a": 6.92, "b": 11.859, "c": 7.808, "beta": 106.28}, "sites": [["Tl", "2a", 0, 0, 0], ["Tl", "4g", 0, 0.3309, 0], ["Np", "4h", 0, 0.1694, 0.5], ["Ti", "2d", 0, 0.5, 0.5], ["S", "4i", 0.2611, 0, 0.6962], ["S", "8j", 0.221, 0.3452, 0.6951]], "relaxed_in": "r²SCAN", "starting_structure": "a calculated one from the Alexandria database"}, "values": {"refractive_index_at_long_wavelengths": 2.92, "electronic_permittivity": 8.56, "refractive_index_at_589_nm": 2.34, "refractive_index_at_589_nm_by_polarisation": {"at 3° from a": 1.43, "along b": 2.57, "nearly perpendicular to the ab plane": 3.01}, "birefringence_at_long_wavelengths": 0.5, "birefringence_at_589_nm": 1.574, "abbe_number": null, "onset_of_direct_absorption_at_1_per_μm_eV": 1.53, "onset_above_band_gap_eV": 0.31, "onset_of_direct_absorption_at_10_per_μm_eV": 1.68, "direct_absorption_at_589_nm_per_μm": 16, "efficiency_of_an_ideal_solar_cell_0.5_μm_thick_by_direct_absorption_percent": 23.3}, "ground_state": {"method": "r²SCAN", "program": "dft", "energy_above_hull_meV_per_atom": 43, "magnetic_order": "ferromagnetic", "kind_of_order_is_decided_in_this_method": false}, "notes_on_the_results": {"notes": ["Spin–orbit coupling takes much of r²SCAN's gap, so this spectrum, which lacks it, may be far from the real one.", "Every transition is moved up by 1.14 eV, which makes the least direct gap 1.53 eV, as in HSE06. The band gap in HSE06 is 1.21 eV, and without phonons nothing is absorbed between the two.", "The transition across r²SCAN's least direct gap, at a point near k = (0.67, 0, −0.55), is weak: its Kane energy 2|p|²/m is 0.17 eV, as a mean over polarisations. The first transition at that point whose mean Kane energy is 1 eV or more lies 2.86 eV higher.", "Some polarisation reaches 1 per μm at 1.53 eV, and at 1.77 eV all of them do, a spread of 0.25 eV. The first polarisation lies at 3° from a and the last perpendicular to the ab plane, 86° apart.", "Up to 9 eV, the mean ε₂, smoothed by 0.1 eV, has peaks of 9.4 at 1.8 eV and 12 at 5.5 eV.", "Light of 589 nm lies above the direct gap, so the index there is the real part of a complex one, which we haven't tested and which can change fast with the wavelength. The mean index doesn't rise from 656 nm to 486, where it is 3.09 and 2.61, so it has no Abbe number.", "The mean indices, the absorption, its onsets and the efficiency are from n and k averaged over the three principal polarisations, whose permittivities are the eigenvalues of the complex tensor. The electronic permittivity is the mean of those eigenvalues in the static limit, and so needn't be the mean index squared. At 589 nm the three polarisations have indices of 1.43, 2.57 and 3.00, and coefficients 4πk/λ of 33, 12 and 4.0 per μm. The onsets that are given for single polarisations are for linear ones, which needn't be these. Where the polarisations differ much, a real film or powder can be far from their mean, depending on its grains' size and orientation. Strong transitions at lower photon energies push at least one polarisation's ε₁ near or below zero there. Local fields and those transitions' lifetimes would move and weaken that resonance, so the values at this wavelength are only rough.", "Sunlight (AM1.5G) offers 39.3 mA/cm² above the band gap of 1.21 eV, of which a film 500 nm thick on a mirror, with no reflection at its front, absorbs 27.9 by direct transitions. With only the radiative loss of a perfect absorber with that gap, a film's efficiency would be 23.3%. With so indirect a gap a real film also absorbs with a phonon's help, as silicon does, and could be far more efficient. That is as uncertain as the absorption near the edge.", "The shift exceeds the gap that it corrects, so the strength of the absorption near the edge is uncertain. Where that absorption is strong, the index is uncertain too, even at long wavelengths. In a magnet one shift for all transitions is crude, and those within an ion's own shell, which colour many such crystals, are missing. With Tl and Np, spin–orbit coupling could lower the edge by anything from almost nothing to about 1.2 eV, and no value from this spectrum is corrected for that. If p, d or f levels of Tl and Np form a band edge, spin–orbit coupling mixes them, which can brighten a weak or forbidden transition, though not one that parity forbids, and can shrink the spread between polarisations. r²SCAN misplaces the f levels of Np, so the transitions from or to them are unreliable.", "The remaining notes are on the crystal's structure and ground state.", "The magnetic order is undecided, since the lowest states are too close to rank with confidence."]}, "run_times": {"this_property": ["HSE06 single point with band energies, 2 runs (12 atoms, 3×3×3 k-mesh, bands at 8 k-points, spin-polarised): 5.7 to 12 min each on 16 vCPUs.", "PBEsol+U single point, 2 runs (12 atoms, 12 k-points, spin-polarised): 12 to 65 s each on 4 vCPUs (AMD EPYC).", "PBEsol+U search for the lowest filling of the orbitals (12 atoms, 12 k-points, spin-polarised, light settings): 3.4 min on 4 vCPUs (AMD EPYC).", "r²SCAN single point with independent-particle optics, 2 runs (12 atoms, 160 k-points, spin-polarised): 48 s (1 k-point for the optics, 45 empty bands) and 6.9 min (85 empty bands, k·p interpolation between the k-points) on 16 vCPUs (AMD EPYC).", "Together these used 7.0 vCPU-hours."]}}